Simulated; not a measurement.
{"material": "amorphous Ta₀.₆Si₀.₄O₂.₃ on 4H-SiC", "family": "amorphous insulators on GaN and silicon carbide", "design": {"channel": "4H-SiC", "host": "Ta", "guest": "Si", "share": 0.4, "nitrogen": 0}, "what": "band alignment of amorphous Ta₀.₆Si₀.₄O₂.₃ on 4H-SiC(0001)", "method": "The line-up is the mean of 10 stacks in r²SCAN, and the insulator's edges are the median of 6 vibrating cells in dielectric-dependent PBE0. All were quenched with the learned potential PET-MAD. The channel's edges are HSE06's, with spin–orbit coupling. The code is our DFT code, but for the channel's lattice and spin–orbit shift and the permittivity, which are VASP's. The interfaces are abrupt, with no interlayer. A stack has a gap if r²SCAN gives it over 0.3 eV at its one k-point. The others are averaged in, and the barriers are unsound if they are the majority. The optical permittivity is from r²SCAN in VASP.", "check_against_measurements": {"summary": "Barriers for holes were compared with 18 photoemission values from three groups, mostly of simple oxides on GaN. A change of insulator within one group's values was 0.63 eV off, against 1.03 eV for predicting no change, but among the metal oxides alone it was hardly better than predicting no change. Barriers for electrons failed the same check (1.6 eV off, no better than no change), and oxynitrides, the interface's own dipole and the other properties are unchecked.", "properties": {"barrier for holes": {"bar": "missed, with an error in a change of 0.63 eV, where 0.5 was allowed and predicting no change gives 1.03", "least_change_taken_as_resolved": "0.65 eV"}}, "failed": {"barrier for electrons": "an error in a change of 1.63 eV, against a bar of 0.50 and 1.60 for predicting no change"}}, "known_limit": "Against 12 measured cases on GaN and SiC, ten of this method's conduction edges were within about 0.8 eV, as often high as low. MgO's was about 3 eV too low, and that of an oxide of Al and Ti 1.5 eV too high. So a change in the barrier for electrons between insulators was no better than predicting none.", "caveats": ["By our own rule, a cell is partly crystallised if its cations' strongest Bragg peak is over half a perfect crystal's. Glassy ones have 0.15 to 0.4 of it, and some lie between.", "The hybrid's gaps of these glasses can miss those of real films by about 2 eV either way. Silica's is 9.9 eV against a measured 8.9 (Afanas'ev and Stesmans, 2000), and MgO's barriers on GaN are 2.3 eV for holes and 0.1 for electrons, against a measured 1.2 and 2.8 (Supardan and colleagues, 2019)."], "percent_of_stacks_with_a_gap": 100.0, "channel_gap_ev": 3.137, "values": {"electron_barrier_ev": 0.847, "hole_barrier_ev": 2.394, "insulator_gap_ev": 6.378, "density_g_cm3": 5.042, "optical_permittivity": 3.119}, "standard_errors_of_sampling": {"electron_barrier_ev": 0.101, "hole_barrier_ev": 0.103, "insulator_gap_ev": 0.055, "density_g_cm3": 0.036, "optical_permittivity": 0.009}, "partly_crystallised_but_counted_with_the_rest": {"stacks": "0 of 10", "cells_of_the_glass": "0 of 6"}, "definitions": "The barrier for holes is the channel's valence edge less the insulator's, and that for electrons is the insulator's conduction edge less the channel's. By our own rule, the glass's valence edge passes over one filled level for every 20 anions, which in oxides usually puts it 0.2 to 0.7 eV under the highest, and with nitrogen can put it further. Its conduction edge passes over up to as many empty levels that are spread over fewer than ten atoms.", "run_times": ["r²SCAN and HSE06 on the channel's crystal in our DFT code (8 atoms): 8 s on 16 vCPUs (Intel Xeon).", "melt, quench and vibrations of the glass with PET-MAD, 6 runs (99 atoms): 1,942 to 2,043 s each on 4 vCPUs (AMD EPYC).", "r²SCAN relaxation of the glass in our DFT code, 6 runs (99 atoms): 217 to 488 s each on 16 vCPUs (AMD EPYC, Intel Xeon).", "levels of the glass in our DFT code, once with HSE06 and twice with dielectric-dependent PBE0, 6 runs (99 atoms): 219 to 528 s each on 16 vCPUs (AMD EPYC, Intel Xeon).", "melt and quench of the insulator on the channel with PET-MAD, 10 runs (279 atoms): 925 to 2,031 s each on 16 vCPUs (AMD EPYC, Intel Xeon).", "r²SCAN relaxation of the stack in our DFT code, 10 runs (375 atoms): 217 to 557 s each on 16 vCPUs (AMD EPYC, Intel Xeon)."]}